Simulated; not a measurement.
{"formula": "Ca2Cu2Zn15", "space_group": "R-3m", "property": "electric field gradients and quadrupole couplings", "method": {"name": "r²SCAN", "program": "dft", "known_error": "In our tests on 74 crystals, 83 quadrupole couplings of various elements lay typically 10% from the measured ones, and within 25% four times in five, though small ones can be far off."}, "caution": "Some of these results are doubtful; see the notes after them.", "structure": {"cell": {"a": 8.891, "c": 12.903}, "sites": [["Ca", "6c", 0, 0, 0.3384], ["Cu", "6c", 0, 0, 0.0996], ["Zn", "9d", 0.5, 0, 0.5], ["Zn", "18f", 0.2896, 0, 0], ["Zn", "18h", 0.1655, 0.8345, 0.4873]], "relaxed_in": "r²SCAN", "starting_structure": "a calculated one from the Alexandria database"}, "values": {"sites": null}, "ground_state": {"method": "r²SCAN", "program": "dft", "energy_above_hull_meV_per_atom": 35, "magnetic_order": "none"}, "notes_on_the_results": {"notes": ["The gradients are for atoms at rest. Vzz is the tensor's principal value of largest size, in 10²¹ V/m², and η its asymmetry. C_Q is the size of eQVzz/h, for ⁶³Cu, which has spin 3/2 and Q = −220 mb (Stone, IAEA, INDC(NDS)-0833, 2021). A site's number counts its element's sites in the structure's order. None is given as a value, since a gradient at Cu didn't settle.", "The gradient at Cu didn't settle, since its Vzz of about −0.16 changes by 0.06 on a coarser mesh of k-points.", "Vzz at other sites: Ca −0.08, Zn1 −1.20 (with η = 0.84, so of unsure sign), Zn2 +2.32 (with η = 0.95, so of unsure sign), Zn3 −1.18.", "At another element's site that isn't called unsure, a coarser mesh of k-points may change the gradient by up to a quarter, or by 0.04 × 10²¹ V/m² where it is small."]}, "run_times": {"this_property": ["r²SCAN single point with electric field gradients, 2 runs (19 atoms): 15 s (400 k-points) and 25 s (686 k-points) on 16 vCPUs (AMD EPYC)."]}}